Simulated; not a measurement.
{"formula": "CaAg2F4", "space_group": "Cmmm", "property": "spin–orbit splittings at the band edges", "method": {"name": "r²SCAN with spin–orbit coupling", "program": "dft", "known_error": "In our tests on 11 semiconductors with no atom heavier than tellurium, r²SCAN's split-off energies were typically 5% under the measured ones (in Carrier and Wei, arXiv:cond-mat/0403409), while its gaps are usually too narrow, and its spin splittings have had only one test against measurement (Sakano et al., arXiv:1205.3005)."}, "notes": ["The bands, and so the gap, were made self-consistent with spin–orbit coupling, with no atom moved.", "The crystal has an inversion, which with time reversal keeps every level twofold, so no band's spins are split.", "Coordinates of k are in the reciprocal axes of the conventional cell.", "The remaining notes are on the crystal's structure and ground state.", "r²SCAN puts Cu's and Ag's filled d levels too high, so such a compound's gap is typically 1 to 2 eV too narrow, and can close."], "structure": {"cell": {"a": 6.664, "b": 10.002, "c": 3.592}, "sites": [["Ag", "4e", 0.25, 0.25, 0], ["Ca", "2c", 0.5, 0, 0.5], ["F", "4g", 0.293, 0, 0], ["F", "4j", 0, 0.2762, 0.5]], "relaxed_in": "r²SCAN", "starting_structure": "a calculated one from the Alexandria database"}, "values": {"r²SCAN_gap_without_the_coupling_eV": 1.44, "r²SCAN_gap_with_the_coupling_eV": 1.4, "valence_top_at": "zone-boundary point k = (0, 1, 0)", "conduction_bottom_at": "Γ", "valence_spin_splitting_meV": 0, "valence_spin_splitting_coefficient_α_eV_Å": 0, "conduction_spin_splitting_meV": 0, "conduction_spin_splitting_coefficient_α_eV_Å": 0}, "ground_state": {"method": "r²SCAN", "program": "dft", "energy_above_hull_meV_per_atom": 128, "magnetic_order": "none"}, "notes_on_the_results": {"notes": ["Without the coupling, neither edge is a threefold level that lies clear of the other bands, so no split-off energy is given."]}, "run_times": {"this_property": ["r²SCAN+SOC single point with band energies (7 atoms, 80 k-points, with a search for the band edges over many further k-points): 8 s on 16 vCPUs (AMD EPYC)."]}}